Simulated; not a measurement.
{"formula": "KAsF6", "space_group": "R-3m", "property": "point defect", "of": {"defect": "Si on As's site"}, "method": {"name": "DD-RSH-CAM supercell at one k-point, with the atoms held where r²SCAN left them after a search in PBEsol, and corrected for its size", "program": "VASP 6.6.1, with our DFT code for the band gap and the permittivities, and pydefect 0.10.1 for the correction", "known_error": "Four deep acceptors' levels were 0.4 to 1.2 eV deeper than measured."}, "notes": ["Charges from +1 to −1 were calculated, in a supercell of 64 atoms whose images lie 9.8 Å apart. There, at one mean-value k-point, away from Γ, VASP relaxed eleven defect structures with PBEsol, and then, with r²SCAN, the best at each charge that the defect held. A relaxation stops, often at its first step in the second functional, once it is predicted to gain under 4 meV more in the first or 8 meV in the second, and that gain is counted. One that runs out of steps may have up to 50 meV left. The size correction (after Kumagai and Oba) uses a static permittivity of 4.6 to 5.3 by axis.", "VASP then ran DD-RSH-CAM on four of the defect's structures and on the perfect cell, with the atoms held. Those are the states that were stable in r²SCAN or might become so, and the hybrid hasn't tested any other charge. The valence-band top is the perfect cell's highest level, moved by r²SCAN's step from its k-point to the true top, and the gap of 13.2 eV is DD-RSH-CAM's by our DFT code. DD-RSH-CAM's share of exact exchange falls from 100% at short range to 51% at long range, which is the inverse of the crystal's electronic permittivity, and is half way between at 0.3 Å.", "This Si has no valence electron left to give once the defect's charge is −1, so at +1 the further holes are on the host's atoms. Only the nearest neighbours are listed, so longer bonds may be left out.", "The remaining notes are on the crystal's structure and ground state.", "A measured crystal that otherwise matches it is reported with a distortion to a lower symmetry, which the calculated one lacks.", "The gap of a halide in r²SCAN is typically 25 to 35% too narrow, by our tests."], "caution": "Some of these results are doubtful; see the notes after them.", "structure": {"cell": {"a": 7.376, "c": 7.153}, "sites": [["K", "3a", 0, 0, 0], ["As", "3b", 0, 0, 0.5], ["F", "18h", 0.1104, 0.8896, 0.6424]], "relaxed_in": "r²SCAN", "starting_structure": "a calculated one from the Materials Project"}, "values": {"host_band_gap_eV": 13.22, "stable_charges": [1, 0, -1], "further_charges_may_be_stable": true, "transition_levels": [{"charges": "+1/0", "above_valence_band_eV": 4.89, "below_conduction_band_eV": 8.32}, {"charges": "0/-1", "above_valence_band_eV": 5.42, "below_conduction_band_eV": 7.8}]}, "ground_state": {"method": "r²SCAN", "program": "our DFT code", "energy_above_hull_meV_per_atom": 0, "magnetic_order": "none"}, "notes_on_the_results": {"notes": ["As the Fermi level rises through the gap, the defect's charge goes from +1 to 0, then −1. (+1/0) lies 4.89 eV above the valence-band top and 8.32 eV below the conduction-band bottom. (0/−1) lies 5.42 eV above the valence-band top and 7.80 eV below the conduction-band bottom.", "Counting from the valence-band top, the study from r²SCAN's energies, in HSE06's gap of 8.0 eV, has (0/−1) at 3.96 eV. That puts (0/−1) 4.00 eV below HSE06's conduction-band bottom. That study's energy at a charge of 0 isn't plain r²SCAN's, whose self-interaction tends to spread a carrier. The trapped hole's energy is taken from its orbital, as calculated in the same structure without that carrier.", "At a charge of −1, it has 6 F at 1.70 Å, where As had 6 F at 1.74 Å. At a charge of 0, with one unpaired electron and 97% of the atoms' spin on two F, it has 6 F at 1.63 to 1.84 Å, where As had 6 F at 1.74 Å. At a charge of +1, it has 4 F at 1.56 Å, where As had 6 F at 1.74 Å (of which 2 F are now 2.96 to 2.99 Å away), and lies 0.7 Å off the site, and 2 F atoms have moved 1.0 to 1.2 Å off their sites, and two F have formed a bond of 1.42 Å.", "At a charge of +1, DD-RSH-CAM leaves a force of 2.4 eV/Å, net of any in the perfect cell, on an atom, so that state might gain up to some tenths of an eV by relaxing. With self-interaction taken out, the study in r²SCAN traps a hole 3.96 eV from the valence-band top, at a charge of 0. Methods can differ by half an eV or more on such a carrier, even on one structure.", "No starting structure put a second hole into the first one's distortion, so a state with two may lie lower than any here, which would deepen its level or add one.", "In the study in r²SCAN, the last hole at a charge of +1 is bound hardly more deeply, if at all, than one that traps itself in the perfect crystal, which gains 1.40 eV with its self-interaction avoided. So it may belong or pass to the host, and that charge may not be stable. In our tests on seven alkali halides, DD-RSH-CAM's gap was within 0.45 eV of the measured one in five, and 0.8 and 1.3 eV too wide in the two fluorides. So this gap may be too wide, and levels may lie nearer one edge or both than is given.", "Another form of this crystal is 2 meV per atom lower, so this one may be unstable to a distortion that this supercell can't hold."]}, "run_times": {"this_property": ["Our DFT code, r²SCAN DFPT permittivity and Born charges with their ground state (8 atoms, 100 k-points, further k-points of its own for the field's response): 12 s on 4 vCPUs (Intel Xeon).", "Our DFT code, RPA@r²SCAN dielectric matrix at one q-point with its ground state (8 atoms, 2×2×2 k-mesh, 1,008 empty bands, 150 eV screening cutoff): 16 s on 16 vCPUs (Intel Xeon).", "Our DFT code, DD-RSH-CAM single point (8 atoms, 54 k-points): 8 s on 16 vCPUs (AMD EPYC).", "Our DFT code, r²SCAN single point (8 atoms, 100 k-points): 7 s on 4 vCPUs (AMD EPYC).", "Our DFT code, HSE06 single point (8 atoms, 54 k-points): 8 s on 16 vCPUs (AMD EPYC).", "Our DFT code, r²SCAN single point with band energies (8 atoms, 160 k-points, bands at 4 k-points): 10 s on 4 vCPUs (AMD EPYC).", "Our DFT code, r²SCAN DFPT Γ-point phonons, permittivity and Born charges with their ground state (8 atoms, 100 k-points, further k-points of its own for the field's response): 16 s on 16 vCPUs (AMD EPYC).", "pydefect, finite-size charge corrections, 19 runs: 2 to 4 s each on 4 vCPUs (AMD EPYC), summing to 46 s.", "Its runs, timed or not, include those on the perfect crystal, and the semilocal search for the defect's structures."]}}